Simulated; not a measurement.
{"formula": "La2PdCu3Sb4", "space_group": "P-4m2", "property": "Mössbauer parameters", "of": {"nucleus": "121Sb"}, "method": {"name": "r²SCAN", "program": "dft", "known_error": "In our tests its isomer shifts missed 16 measured ones by 0.5 mm/s on average, and its quadrupole couplings missed 83 measured ones of various elements, three of them Sb's, by 10% in the median."}, "notes": ["The parameters are for atoms at rest. Velocities are for the γ ray of 37.13 keV. The coupling is eQVzz, for the ground level's tabulated quadrupole moment Q of −543 mb (Stone, IAEA, INDC(NDS)-0833, 2021). A site's number counts its element's sites in the structure's order.", "The isomer shift is against InSb, from the density at the nucleus by a straight line that is fitted to the measured shifts of 16 sites. In our tests that line put InSb itself at +0.47 mm/s, and not at zero. How well it ranks similar crystals hasn't been tested.", "Spin–orbit coupling is left out, which can move the gradients at and beside Sb. In our tests it moved some heavy elements' by next to nothing, and Bi's in Bi₂Se₃ by over half."], "values": {"sites": {"Sb1": {"isomer_shift_mm_per_s": -1.01, "quadrupole_coupling_mm_per_s": 9.91, "Vzz_1e21_V_per_m2": -22.6, "asymmetry": 0, "Vzz_axis": "along c"}, "Sb2": {"isomer_shift_mm_per_s": -0.99, "quadrupole_coupling_mm_per_s": 10.18, "Vzz_1e21_V_per_m2": -23.2, "asymmetry": 0, "Vzz_axis": "along c"}, "Sb3": {"isomer_shift_mm_per_s": 2.15, "quadrupole_coupling_mm_per_s": 1.71, "Vzz_1e21_V_per_m2": -3.89, "asymmetry": 0.16, "Vzz_axis": "at right angles to c"}}, "mean_isomer_shift_mm_per_s": 0.57}, "structure": {"cell": {"a": 4.599, "c": 10.476}, "sites": [["La", "2g", 0, 0.5, 0.2378], ["Pd", "1a", 0, 0, 0], ["Cu", "1b", 0.5, 0.5, 0], ["Cu", "2g", 0, 0.5, 0.6271], ["Sb", "1c", 0.5, 0.5, 0.5], ["Sb", "1d", 0, 0, 0.5], ["Sb", "2g", 0, 0.5, 0.867]], "relaxed_in": "r²SCAN", "starting_structure": "a calculated one from the Alexandria database"}, "ground_state": {"method": "r²SCAN", "program": "dft", "energy_above_hull_meV_per_atom": 56, "magnetic_order": "none"}, "notes_on_the_results": {"notes": ["By Löwdin's projections, Sb1's valence shell holds 1.72 s and 3.66 p electrons, of which the p orbital along the axis of Vzz holds 1.39 electrons, and the two across it 1.14 each on average; Sb2's valence shell holds 1.72 s and 3.66 p electrons, of which the p orbital along the axis of Vzz holds 1.39 electrons, and the two across it 1.13 each on average; Sb3's valence shell holds 1.55 s and 3.90 p electrons, of which the p orbital along the axis of Vzz holds 1.29 electrons, and the two across it 1.30 each on average. These counts move charge from anions to cations, so they compare only between sites with like neighbours, and to about 0.03 electron. In our tests such counts followed large changes of a gradient, but not always those of about 10%. In a few test crystals an s electron was worth about −19 mm/s of shift, and a p electron +1."]}, "run_times": {"this_property": ["r²SCAN single point with electric field gradients (10 atoms, 1,800 k-points): 39 s on 16 vCPUs (AMD EPYC).", "r²SCAN single point with electric field gradients (10 atoms, 800 k-points): 72 s on 4 vCPUs (AMD EPYC).", "r²SCAN single point (10 atoms, 384 k-points): 61 s on 4 vCPUs (AMD EPYC).", "Together these used 19 vCPU-minutes."]}}